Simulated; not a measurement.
{"formula": "BaPt4Ga4", "space_group": "P4_2/nmc", "property": "electric field gradients and quadrupole couplings", "method": {"name": "r²SCAN", "program": "dft", "known_error": "These runs use's own PAW data, which differ from the ground state's."}, "notes": ["The gradients are for atoms at rest. Vzz is the tensor's principal value of largest size. A coupling is the size of eQVzz/h, for the isotope's tabulated quadrupole moment Q (Stone, IAEA, INDC(NDS)-0833, 2021).", "Spin–orbit coupling is left out, which can move the gradients at and beside Pt. In our tests it moved some heavy elements' by next to nothing, and Bi's in Bi₂Se₃ by over half.", "We haven't compared a gradient at Pt with measurement, so the known error doesn't cover it."], "caution": "Some of these results are doubtful; see the notes after them.", "structure": {"origin_choice": 2, "cell": {"a": 6.45, "c": 8.321}, "sites": [["Ba", "2a", 0.75, 0.25, 0.75], ["Pt", "8g", 0.25, 0.0445, 0.5676], ["Ga", "8g", 0.25, -0.0021, 0.8712]], "relaxed_in": "r²SCAN", "starting_structure": "a calculated one from the Alexandria database"}, "values": {"sites": {"Ba": {"Vzz_1e21_V_per_m2": -7.51, "asymmetry": 0.0, "isotope": "137Ba", "quadrupole_coupling_size_MHz": 42.9, "highest_NQR_line_MHz": 21.4}, "Pt": {"Vzz_1e21_V_per_m2": -23.8, "asymmetry": 0.41, "Vzz_axis": "at 40° to its shortest bond (to Ga)"}, "Ga": {"Vzz_1e21_V_per_m2": 2.35, "asymmetry": 0.21, "isotope": "69Ga", "quadrupole_coupling_size_MHz": 9.73, "highest_NQR_line_MHz": 4.9}}}, "ground_state": {"method": "r²SCAN", "program": "dft", "energy_above_hull_meV_per_atom": 55, "magnetic_order": "none"}, "notes_on_the_results": {"notes": ["By Löwdin's projections in the DFT code, Pt's d orbitals hold 9.07 electrons, and dxy + dx²−y² − (dxz + dyz)/2 − dz² is +0.12, with z along the axis of Vzz. These counts move charge from anions to cations, so they compare only between sites with like neighbours, and to about 0.03 electron. A positive imbalance makes Vzz more positive, but uneven p orbitals, which aren't counted, often outweigh it.", "The gradient at Pt is what is left of large parts that cancel.", "At Ba and Ga, a coarser mesh of k-points may change the gradient by up to a quarter, or by 0.04 × 10²¹ V/m² where it is small."]}, "run_times": {"this_property": ["r²SCAN single point with electric field gradients (18 atoms, 588 k-points): 1.9 min on 4 vCPUs (Intel Xeon).", "r²SCAN single point with electric field gradients on a coarser k-mesh as a check (18 atoms, 256 k-points): 30 s on 4 vCPUs (Intel Xeon).", "r²SCAN single point (18 atoms, 256 k-points): 1.7 min on 4 vCPUs (Intel Xeon).", "Together these used 16 vCPU-minutes."]}}